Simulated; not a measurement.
{"formula": "K3Al(PO4)2", "space_group": "C2/m", "property": "band gap", "method": {"name": "HSE06, without phonons or spin–orbit coupling, but for the values that name the coupling", "program": "dft"}, "notes": ["Coordinates of k are in the reciprocal axes of the conventional cell."], "values": {"band_gap_eV": 7.03, "gap_type": "indirect", "valence_top_at": "zone-boundary point k = (1, 0, 0)", "conduction_bottom_at": "Γ", "least_direct_gap_eV": 7.25, "least_direct_gap_at": "Γ", "band_gap_with_spin_orbit_eV": 7.03}, "structure": {"cell": {"a": 8.901, "b": 5.197, "c": 7.739, "beta": 90.73}, "sites": [["K", "2a", 0, 0, 0], ["K", "4i", 0.3107, 0, 0.2296], ["Al", "2c", 0, 0, 0.5], ["P", "4i", 0.3465, 0, 0.6987], ["O", "4i", 0.2025, 0, 0.588], ["O", "4i", 0.3078, 0, 0.89], ["O", "8j", 0.0575, 0.2569, 0.3372]], "relaxed_in": "r²SCAN", "starting_structure": "a guess, made by putting other elements into another crystal's structure, and relaxing or resizing it with learned potentials"}, "ground_state": {"method": "r²SCAN", "program": "dft", "energy_above_hull_meV_per_atom": 2, "band_gap_eV": 5.99, "magnetic_order": "none"}, "notes_on_the_results": {"notes": ["Spin–orbit coupling doesn't change the gap in r²SCAN on this structure, and so is taken not to change HSE06's.", "The remaining notes are on the crystal's structure and ground state.", "The crystal's relaxation began in space group P2_1/m with 28 atoms in the primitive cell, and ended within 0.03 Å of the higher symmetry of space group C2/m."], "on_the_method": {"known_error": "In our tests on 19 crystals other than halides to which it gave over 6 eV, HSE06 missed the measured gap, mostly an edge of absorption, by 0.65 eV on average, and was usually too narrow."}}, "run_times": {"this_property": ["HSE06 single point with band energies (14 atoms, 36 k-points, bands at 4 k-points): 16 s on 16 vCPUs (Intel Xeon).", "r²SCAN+SOC single point with band energies (14 atoms, 63 k-points, with a search for the band edges over many further k-points): 21 s on 16 vCPUs (Intel Xeon).", "Together these used 9.9 vCPU-minutes.", "Of these, the runs added for a study of the band edges with spin–orbit coupling (methods run: r²SCAN+SOC) used 5.6 vCPU-minutes.", "A calculation may also rest on runs that weren't added for it."]}}